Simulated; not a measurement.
{"step": "SiIN(CH3)2* → SiN(CH3)2* + I*", "face": "TiSi(210)", "about": "Part of a network of reactions for the thermal atomic layer deposition of TiSi on itself. The slab was cut from the crystal at rev-vdW-DF2's lattice (a = 6.520, b = 3.632, c = 4.994 Å), and is 8.2 Å thick, with its lowest 56% of atoms held and Si outermost. In rev-vdW-DF2 it had the lowest surface energy of 38 endings of 9 low-index faces that aren't polar, each in its smallest cell, at chemical potentials midway between those of the film's equilibria with its two neighbouring solids. In rev-vdW-DF2's tests of this slab with Cl, CO and an adatom, a finer k-mesh than the energies' moved an energy of adsorption by up to 0.005 eV (0.3%), a wider cell (where the site was the same) by 0.006 eV (0.4%), and more held layers by 0.03 eV (1.6%), where the percentages are of those energies' mean size.", "method": "Plane-wave PAW DFT in our DFT code. rev-vdW-DF2 made the structures and vibrations, from starts that learned potentials proposed, and r²SCAN+rVV10, optB88-vdW and RPBE are single points on those structures. optB88-vdW is close kin to rev-vdW-DF2, so their agreement shows little, and RPBE has no dispersion, so it binds large fragments too weakly. A star marks what is adsorbed. Each fragment is alone in its cell on a clean face, where a film that grows is crowded and rough. Energies are electronic, with no zero-point energy unless they say so. The slab is Ti32Si32, with its lowest 36 atoms held, in a cell of 0.97 nm² by 25 Å, with a dipole correction. Its k-mesh is 2×2 shifted for structures and 3×3 shifted for energies, which are extrapolated from a Gaussian smearing of 0.2 eV. Each energy had a search for lower electronic states. rev-vdW-DF2's also tested for a magnet, and the other methods have spin only where it found one. Wavenumbers are with the slab held still, so by the reduced mass the stretch of a bond to one of its atoms is too low, by up to about half where that atom is much the lighter. Reactants and products are each at their lowest found, and apart, from runs that aren't among those timed here. Atoms count as bonded within 1.22 times the sum of their covalent radii plus 0.1 Å, and hollows of different stacking aren't told apart.", "search": "The learned potential PET-MAD began 18 scans and 40 guesses with the bonds half made, and refined the lowest, which it also tried at 24 other places. Another learned potential climbed from 32 copies of the lowest tops. DFT tried 3 of the lowest paths, and a lower one may exist. Moves between sites and conformers are taken to be faster than the step. One calculator jumped between all these structures, which is the likely cause of any warning on its trajectory's energy.", "known_errors": ["Against 15 barriers of small molecules on Ru, Rh, Ir and NiAl, derived from measurements (three are those of functionals that match molecular beams, one of them RPBE), the mean absolute error was 0.41 eV (46% of the mean size) in rev-vdW-DF2, 0.50 (55%) in r²SCAN+rVV10, 0.35 (39%) in optB88-vdW and 0.16 (18%) in RPBE. On average rev-vdW-DF2 put the 7 from the gas 0.56 eV (77%) too low, the 5 splittings on the surface 0.29 eV (31%) too low and the 3 recombinations 0.28 eV (22%) too high. In rev-vdW-DF2, 29 differences between them of over 0.2 eV (0.87 on average) were 58% off, and 86% had the right sign. So rev-vdW-DF2 missed our pass mark (0.2 eV and 25%, with differences under 50% off and 85% right in sign). RPBE met it. Trends between faces are barely tested. No measured case had a halogen, a precursor or a large ligand, or was on Mo or a silicide.", "A random 162 steps were searched again on PET-MAD alone, about three times as hard and from another seed. In rev-vdW-DF2 its top was over 0.1 eV lower (about 14% of a typical barrier) in 24, and that much higher in 11. Only 10 of the lower ones were converged saddles that lead to the products, and those were at most 0.5 eV lower.", "As a test of the program alone, VASP made r²SCAN+rVV10 single points on the same structures for 1099 steps of smaller fragments without spin. Its barriers differed from our DFT code's by a mean 0.004 eV (0.6% of their mean size), and by at most 0.03."], "outcome": "The top is a saddle that was converged on DFT's forces, with a negative curvature along its mode. DFT relaxations from its two sides gave the structures before and after it. Those could stop at 0.05 eV/Å, so either may be a shelf and no true minimum.", "top_above_the_reactants_eV": {"rev-vdW-DF2": 0.03, "r²SCAN+rVV10": 0.06, "optB88-vdW": 0.0, "RPBE": 0.06, "range": "0.06 eV, of values near zero (0.06 eV without RPBE)"}, "reaction_energy_eV": {"rev-vdW-DF2": 0.02, "r²SCAN+rVV10": 0.04, "optB88-vdW": 0.02, "RPBE": 0.06, "range": "0.04 eV, of values near zero (0.02 eV without RPBE)", "signs": "too near zero to tell"}, "rates": {"about": "By transition-state theory, at kT/h over the highest in free energy of the top and the two sides, with no tunnelling, diffusion or count of equivalent paths. Where two fragments meet, a constant is per site, and is to be multiplied by both coverages. The adsorbate's atoms vibrate harmonically on a rigid slab, with imaginary modes and those under 50 cm⁻¹ raised to that, which understates the entropy of what is loosely bound.", "°C": [200, 300, 400], "forward": {"rev-vdW-DF2_zero_point_change_to_the_top_eV": -0.01, "rev-vdW-DF2_prefactor_over_the_top_at_300_°C_per_s": "2.9e+12", "log10_rate_constant_per_s": {"rev-vdW-DF2": [12.3, 12.3, 12.3], "r²SCAN+rVV10": [11.9, 12.0, 12.1], "optB88-vdW": [12.5, 12.5, 12.5], "RPBE": [11.9, 12.1, 12.1], "range": [0.6, 0.5, 0.4], "range_without_RPBE": [0.6, 0.5, 0.4]}}, "backward": {"rev-vdW-DF2_zero_point_change_to_the_top_eV": -0.01, "rev-vdW-DF2_prefactor_over_the_top_at_300_°C_per_s": "3.0e+12", "log10_rate_constant_per_s": {"rev-vdW-DF2": [12.4, 12.4, 12.5], "r²SCAN+rVV10": [12.3, 12.4, 12.4], "optB88-vdW": [12.7, 12.7, 12.6], "RPBE": [12.6, 12.6, 12.6], "range": [0.4, 0.3, 0.2], "range_without_RPBE": [0.4, 0.3, 0.2]}}}, "in_rev-vdW-DF2": {"apart": {"SiIN(CH3)2*": "N to 1 Ti; Si to 1 Si and 2 Ti; I to 1 Ti", "SiN(CH3)2*": "N to 1 Ti; Si to 1 Si and 2 Ti", "I*": "I to 2 Ti"}, "along_the_path": {"before": {"eV_against_the_top_on_the_structures_mesh": -0.03, "parting_Si10–I11_Å": 2.77, "bonded": "N to 1 Ti; Si to 1 Si and 2 Ti; I to 1 Ti"}, "top": {"eV_against_the_top_on_the_structures_mesh": 0.0, "parting_Si10–I11_Å": 3.17, "bonded": "N to 1 Ti; Si to 2 Si and 2 Ti; I to 1 Ti"}, "after": {"eV_against_the_top_on_the_structures_mesh": -0.18, "parting_Si10–I11_Å": 4.3, "bonded": "N to 1 Ti; Si to 1 Si and 2 Ti; I to 1 Ti"}}, "at_the_top": {"bonds_to_the_slab_Å": {"N5–Ti(s)": [2.27], "Si10–Ti(s)": [2.45, 2.76], "Si10–Si(s)": [2.81, 2.92], "I11–Ti(s)": [2.8]}, "own_bonds_Å": {"C1–N5": 1.49, "N5–C6": 1.49, "N5–Si10": 1.84}, "bader_charge_e": -0.66, "bader_charges_e": {"C1": 0.28, "N5": -1.4, "C6": 0.29, "Si10": 0.57, "I11": -0.5}, "work_function_eV": {"clean": 4.59, "with_it": 4.29}, "d_band_centre_of_the_bonded_atoms_when_clean_eV": 1.03, "largest_move_of_a_slab_atom_Å": 0.22, "wavenumbers_cm-1": "52i 41 46 99 103 139 176 190 213 219 288 305 351 424 565 894 997 1072 1087 1126 1201 1383 1410 1421 1423 1439 1444 2911 2913 2975 2982 3010 3028", "structure_Å": "C1 0.00 0.00 2.85; H2 0.23 -0.32 3.89; H3 0.77 0.70 2.51; H4 -0.97 0.52 2.85; N5 -0.09 -1.18 1.95; C6 -1.02 -2.15 2.58; H7 -0.64 -2.47 3.57; H8 -2.00 -1.66 2.71; H9 -1.15 -3.04 1.95; Si10 1.54 -1.84 1.40; I11 1.65 -4.78 2.57; Ti(s) -0.34 -0.66 -0.24; Si(s) 0.24 -3.08 -0.75; Ti(s) 2.58 -1.92 -0.82; Si(s) 1.86 0.67 -0.05; Ti(s) 1.95 -5.07 -0.20"}}, "run_times": ["a search for a fragment's poses with the learned potential PET-MAD (75 atoms): 287 s on 16 vCPUs (Intel Xeon).", "a search for a step's saddles with the learned potential PET-MAD (75 atoms): 362 s on 16 vCPUs (AMD EPYC).", "rev-vdW-DF2 search for a saddle and its ends in our DFT code, with the learned potential PET-MAD choosing the steps, 2 runs (75 atoms): 381 to 851 s each on 16 vCPUs (AMD EPYC, Intel Xeon).", "rev-vdW-DF2 relaxation of a slab in our DFT code (64 atoms): 52 s on 16 vCPUs (Intel Xeon).", "rev-vdW-DF2 single point on a slab in our DFT code, with a search for lower electronic states, 3 runs (64 to 75 atoms): 60 to 250 s each on 16 vCPUs (AMD EPYC, Intel Xeon).", "r²SCAN+rVV10 single point on a slab in our DFT code, with a search for lower electronic states, 2 runs (64 to 75 atoms): 112 to 346 s each on 16 vCPUs (AMD EPYC, Intel Xeon).", "optB88-vdW single point on a slab in our DFT code, with a search for lower electronic states, 2 runs (64 to 75 atoms): 50 to 72 s each on 16 vCPUs (AMD EPYC, Intel Xeon).", "RPBE single point on a slab in our DFT code, with a search for lower electronic states, 2 runs (64 to 75 atoms): 32 to 34 s each on 16 vCPUs (AMD EPYC, Intel Xeon).", "searches for saddles and their ends with a learned potential, and not DFT (75 atoms): 14 s on one shared H100.", "rev-vdW-DF2 force constants of an adsorbate by finite differences in our DFT code, 2 runs (75 atoms): 261 to 715 s each on 16 vCPUs (AMD EPYC, Intel Xeon)."]}